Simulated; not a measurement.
{"series": "Ions by the loss of SiH3 from M(SiH3)(CO), in the gas", "what_changes": "the central atom, M", "about": "These values are gathered from the members' own records, and the series may have further members that aren't given here. A pair of members is compared in the methods that have both. The methods disagree on it if two put it in opposite orders, each by more than any stated margin, and it's otherwise too close to tell if one is within that margin. Signs are counted likewise. A percentage is null where the mean size is within the margin. Agreement between methods doesn't show that they're right.", "quantities": [{"quantity": "the threshold at 0 K of dissociative attachment, with the electron on what is lost, in eV", "methods_and_checks": ["A threshold is the least energy that an electron has to bring for the parts at rest, with no barrier or resonance calculated, and a negative one means that the step gives out energy. Single points in PySCF, in a triple-zeta basis with diffuse functions (quadruple zeta for CCSD(T)), on ωB97X-D3(BJ) structures, with a shared spin–orbit shift and, unless the value is vertical, zero-point energy. A member may never have been made. Each ion has the lowest form that any start reached. Other isomers weren't searched for, and may lie lower. Thresholds of attachment aren't checked against measurements."], "members": [{"member": "e⁻ + Co(SiH3)(CO) → Co(CO) + SiH3⁻", "note": "In ωB97M-V, Co(CO) is a mixture of spins (⟨S²⟩ is 0.99, against 0.75 for a pure doublet), and no energy is corrected for that.", "ωB97M-V": 1.36, "PBE0-D3(BJ)": 1.42, "r²SCAN-D4": 1.26, "B2GP-PLYP-D3(BJ)": 1.67, "CCSD(T)": 1.28}, {"member": "e⁻ + Rh(SiH3)(CO) → Rh(CO) + SiH3⁻", "note": "ωB97M-V is 0.35 eV from CCSD(T) for this value, so the main value is unsure.", "ωB97M-V": 1.25, "PBE0-D3(BJ)": 1.5, "r²SCAN-D4": 1.7, "B2GP-PLYP-D3(BJ)": 1.82, "CCSD(T)": 1.61}, {"member": "e⁻ + Ir(SiH3)(CO) → Ir(CO) + SiH3⁻", "note": "The spin–orbit shift, which is only rough for a transition metal's ions, is 0.32 eV for this value.", "ωB97M-V": 1.27, "PBE0-D3(BJ)": 1.5, "r²SCAN-D4": 1.58, "B2GP-PLYP-D3(BJ)": 1.78, "CCSD(T)": 1.54}], "agreement": {"margin": 0.05, "all methods": {"on_each_member's_sign": {"agree": 3, "disagree": 0}, "on_each_pair's_order": {"agree": 0, "disagree": 2, "too_close_to_tell": 1}}, "PBE0-D3(BJ) against ωB97M-V": {"on_each_member's_sign": {"agree": 3, "disagree": 0}, "on_each_pair's_order": {"agree": 0, "disagree": 2, "too_close_to_tell": 1}, "mean_difference": 0.18, "mean_absolute_difference_as_percent_of_the_mean_size": 13.9, "mean_absolute_difference_in_changes_between_members_as_percent_of_their_mean_size": 172.7}, "r²SCAN-D4 against ωB97M-V": {"on_each_member's_sign": {"agree": 3, "disagree": 0}, "on_each_pair's_order": {"agree": 0, "disagree": 2, "too_close_to_tell": 1}, "mean_difference": 0.22, "mean_absolute_difference_as_percent_of_the_mean_size": 22.2, "mean_absolute_difference_in_changes_between_members_as_percent_of_their_mean_size": 500.0}, "B2GP-PLYP-D3(BJ) against ωB97M-V": {"on_each_member's_sign": {"agree": 3, "disagree": 0}, "on_each_pair's_order": {"agree": 0, "disagree": 2, "too_close_to_tell": 1}, "mean_difference": 0.463, "mean_absolute_difference_as_percent_of_the_mean_size": 35.8, "mean_absolute_difference_in_changes_between_members_as_percent_of_their_mean_size": 236.4}, "CCSD(T) against ωB97M-V": {"on_each_member's_sign": {"agree": 3, "disagree": 0}, "on_each_pair's_order": {"agree": 0, "disagree": 2, "too_close_to_tell": 1}, "mean_difference": 0.183, "mean_absolute_difference_as_percent_of_the_mean_size": 18.3, "mean_absolute_difference_in_changes_between_members_as_percent_of_their_mean_size": 400.0}}}, {"quantity": "the threshold at 0 K of dissociative ionisation, in eV", "methods_and_checks": ["A threshold is the least energy that an electron has to bring for the parts at rest, with no barrier or resonance calculated, and a negative one means that the step gives out energy. Single points in PySCF, in a triple-zeta basis with diffuse functions (quadruple zeta for CCSD(T)), on ωB97X-D3(BJ) structures, with a shared spin–orbit shift and, unless the value is vertical, zero-point energy. A member may never have been made. Each ion has the lowest form that any start reached. Other isomers weren't searched for, and may lie lower. The check that follows covers only the members that are marked as within it. On 16 measured thresholds of dissociative ionisation (of halomethanes, three hydrides and three carbonyls), ωB97M-V is off by a mean of 0.25 eV (2.1%), which passes the limit of 3% that was set beforehand, as do its trends."], "members": [{"member": "e⁻ + Co(SiH3)(CO) → Co(CO)⁺ + SiH3 + 2 e⁻", "ωB97M-V": 9.42, "PBE0-D3(BJ)": 9.53, "r²SCAN-D4": 9.8, "B2GP-PLYP-D3(BJ)": 9.56, "CCSD(T)": 9.6}, {"member": "e⁻ + Rh(SiH3)(CO) → Rh(CO)⁺ + SiH3 + 2 e⁻", "note": "ωB97M-V is 0.46 eV from CCSD(T) for this value, so the main value is unsure. CCSD(T) is unsure, since its triples move it by 0.78 eV for this value.", "ωB97M-V": 10.38, "PBE0-D3(BJ)": 10.61, "r²SCAN-D4": 10.92, "B2GP-PLYP-D3(BJ)": 11.03, "CCSD(T)": 10.84}, {"member": "e⁻ + Ir(SiH3)(CO) → Ir(CO)⁺ + SiH3 + 2 e⁻", "note": "ωB97M-V is 0.47 eV from CCSD(T) for this value, so the main value is unsure. The spin–orbit shift, which is only rough for a transition metal's ions, is 0.35 eV for this value.", "ωB97M-V": 11.12, "PBE0-D3(BJ)": 11.38, "r²SCAN-D4": 11.58, "B2GP-PLYP-D3(BJ)": 11.78, "CCSD(T)": 11.6}], "agreement": {"margin": 0.05, "all methods": {"on_each_member's_sign": {"agree": 3, "disagree": 0}, "on_each_pair's_order": {"agree": 3, "disagree": 0}}, "PBE0-D3(BJ) against ωB97M-V": {"on_each_member's_sign": {"agree": 3, "disagree": 0}, "on_each_pair's_order": {"agree": 3, "disagree": 0}, "mean_difference": 0.2, "mean_absolute_difference_as_percent_of_the_mean_size": 1.9, "mean_absolute_difference_in_changes_between_members_as_percent_of_their_mean_size": 8.8}, "r²SCAN-D4 against ωB97M-V": {"on_each_member's_sign": {"agree": 3, "disagree": 0}, "on_each_pair's_order": {"agree": 3, "disagree": 0}, "mean_difference": 0.46, "mean_absolute_difference_as_percent_of_the_mean_size": 4.5, "mean_absolute_difference_in_changes_between_members_as_percent_of_their_mean_size": 9.4}, "B2GP-PLYP-D3(BJ) against ωB97M-V": {"on_each_member's_sign": {"agree": 3, "disagree": 0}, "on_each_pair's_order": {"agree": 3, "disagree": 0}, "mean_difference": 0.483, "mean_absolute_difference_as_percent_of_the_mean_size": 4.7, "mean_absolute_difference_in_changes_between_members_as_percent_of_their_mean_size": 30.6}, "CCSD(T) against ωB97M-V": {"on_each_member's_sign": {"agree": 3, "disagree": 0}, "on_each_pair's_order": {"agree": 3, "disagree": 0}, "mean_difference": 0.373, "mean_absolute_difference_as_percent_of_the_mean_size": 3.6, "mean_absolute_difference_in_changes_between_members_as_percent_of_their_mean_size": 17.6}}}, {"quantity": "the threshold at 0 K of dissociative attachment, with the electron on what remains, in eV", "methods_and_checks": ["A threshold is the least energy that an electron has to bring for the parts at rest, with no barrier or resonance calculated, and a negative one means that the step gives out energy. Single points in PySCF, in a triple-zeta basis with diffuse functions (quadruple zeta for CCSD(T)), on ωB97X-D3(BJ) structures, with a shared spin–orbit shift and, unless the value is vertical, zero-point energy. A member may never have been made. Each ion has the lowest form that any start reached. Other isomers weren't searched for, and may lie lower. Thresholds of attachment aren't checked against measurements."], "members": [{"member": "e⁻ + Co(SiH3)(CO) → Co(CO)⁻ + SiH3", "note": "ωB97M-V is 0.49 eV from CCSD(T) for this value, so the main value is unsure. In ωB97M-V, Co(CO)⁻ is a mixture of spins (⟨S²⟩ is 2.25, against 2.00 for a pure triplet), and no energy is corrected for that.", "ωB97M-V": 2.19, "PBE0-D3(BJ)": 1.93, "r²SCAN-D4": 1.53, "B2GP-PLYP-D3(BJ)": 2.1, "CCSD(T)": 1.7}, {"member": "e⁻ + Rh(SiH3)(CO) → Rh(CO)⁻ + SiH3", "ωB97M-V": 1.85, "PBE0-D3(BJ)": 1.64, "r²SCAN-D4": 1.56, "B2GP-PLYP-D3(BJ)": 1.48, "CCSD(T)": 1.52}, {"member": "e⁻ + Ir(SiH3)(CO) → Ir(CO)⁻ + SiH3", "ωB97M-V": 1.82, "PBE0-D3(BJ)": 1.63, "r²SCAN-D4": 1.57, "B2GP-PLYP-D3(BJ)": 1.54, "CCSD(T)": 1.48}], "agreement": {"margin": 0.05, "all methods": {"on_each_member's_sign": {"agree": 3, "disagree": 0}, "on_each_pair's_order": {"agree": 0, "disagree": 0, "too_close_to_tell": 3}}, "PBE0-D3(BJ) against ωB97M-V": {"on_each_member's_sign": {"agree": 3, "disagree": 0}, "on_each_pair's_order": {"agree": 2, "disagree": 0, "too_close_to_tell": 1}, "mean_difference": -0.22, "mean_absolute_difference_as_percent_of_the_mean_size": 11.3, "mean_absolute_difference_in_changes_between_members_as_percent_of_their_mean_size": 18.9}, "r²SCAN-D4 against ωB97M-V": {"on_each_member's_sign": {"agree": 3, "disagree": 0}, "on_each_pair's_order": {"agree": 0, "disagree": 0, "too_close_to_tell": 3}, "mean_difference": -0.4, "mean_absolute_difference_as_percent_of_the_mean_size": 20.5, "mean_absolute_difference_in_changes_between_members_as_percent_of_their_mean_size": 110.8}, "B2GP-PLYP-D3(BJ) against ωB97M-V": {"on_each_member's_sign": {"agree": 3, "disagree": 0}, "on_each_pair's_order": {"agree": 2, "disagree": 0, "too_close_to_tell": 1}, "mean_difference": -0.247, "mean_absolute_difference_as_percent_of_the_mean_size": 12.6, "mean_absolute_difference_in_changes_between_members_as_percent_of_their_mean_size": 75.7}, "CCSD(T) against ωB97M-V": {"on_each_member's_sign": {"agree": 3, "disagree": 0}, "on_each_pair's_order": {"agree": 2, "disagree": 0, "too_close_to_tell": 1}, "mean_difference": -0.387, "mean_absolute_difference_as_percent_of_the_mean_size": 19.8, "mean_absolute_difference_in_changes_between_members_as_percent_of_their_mean_size": 43.2}}}]}